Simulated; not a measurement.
{"formula": "SbAs", "space_group": "R-3m", "property": "band gap", "method": {"name": "HSE06, without phonons or spin–orbit coupling, but for the values that name the coupling", "program": "dft", "known_error": "In our tests HSE06 closed several narrow gaps, of up to 0.3 eV, and an optical one of 0.75 eV. A zero can also be false where the real crystal has a lower symmetry."}, "caution": "The crystal's structure or ground state is in some doubt; see the notes after the results.", "structure": {"cell": {"a": 4.053, "c": 22.042}, "sites": [["Sb", "6c", 0, 0, 0.111], ["As", "6c", 0, 0, 0.3819]], "relaxed_in": "r²SCAN+rVV10", "starting_structure": "a calculated one from the Alexandria database"}, "values": {"band_gap_eV": 0.0, "band_gap_with_spin_orbit_eV": 0.0}, "measured": ["Measured on SbAs (R3m): band gap 0 eV (metallic, no gap)."], "ground_state": {"method": "r²SCAN+rVV10", "program": "dft", "energy_above_hull_meV_per_atom": 13, "band_gap_eV": 0.0, "band_gap_with_spin_orbit_eV": 0.0, "magnetic_order": "none"}, "notes_on_the_results": {"notes": ["The valence and conduction bands overlap, by at least 0.43 eV.", "When HSE06 is made self-consistent with spin–orbit coupling, any gap is still under 0.05 eV.", "The remaining notes are on the crystal's structure and ground state.", "The crystal lies 13 meV per atom above another structure of this formula, one from the Materials Project in space group R3m."]}, "run_times": {"this_property": ["HSE06 single point with band energies (4 atoms, 196 k-points, bands at 11 k-points): 17 s on 16 vCPUs (AMD EPYC).", "HSE06+SOC single point with band energies (4 atoms, 196 k-points, bands at 3 k-points): 1.9 min on 16 vCPUs (AMD EPYC).", "Together these used 35 vCPU-minutes."]}}